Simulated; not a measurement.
{"formula": "RbBa2Cr2Cl11", "space_group": "I4/mmm", "property": "band gap", "method": {"name": "HSE06, without phonons or spin–orbit coupling", "program": "dft", "known_error": "In our tests on 44 magnetic insulators of 3d metals, HSE06 missed the measured gap, mostly an edge of absorption, by 0.7 eV on average, and was usually too wide."}, "notes": ["Excitations within a partly filled d shell can absorb light far below this gap.", "Coordinates of k are in the reciprocal axes of the conventional cell.", "The remaining notes are on the crystal's structure and ground state.", "r²SCAN+U+rVV10 can choose the wrong magnetic order, or give one to a crystal that really has none."], "structure": {"cell": {"a": 6.886, "c": 18.611}, "sites": [["Rb", "2a", 0, 0, 0], ["Ba", "4d", 0, 0.5, 0.25], ["Cr", "4e", 0, 0, 0.3738], ["Cl", "2b", 0, 0, 0.5], ["Cl", "4e", 0, 0, 0.2491], ["Cl", "16m", 0.2409, 0.2409, 0.3695]], "relaxed_in": "r²SCAN+U+rVV10 (U = 1 eV on Cr)", "starting_structure": "a calculated one, made by putting other elements into a structure from the Materials Project or the Crystallography Open Database and relaxing it with the learned potential PET-OMat"}, "values": {"band_gap_eV": 3.89, "gap_type": "direct", "valence_top_at": "zone-boundary point k = (0, 0, 1)", "conduction_bottom_at": "zone-boundary point k = (0, 0, 1)", "least_direct_gap_eV": 3.89, "sizes_of_the_largest_moments_within_atomic_spheres_μB": {"Cr": 2.74}}, "ground_state": {"method": "r²SCAN+U+rVV10", "program": "dft", "energy_above_hull_meV_per_atom": 23, "band_gap_eV": 2.76, "magnetic_order": "antiferromagnetic"}, "run_times": {"this_property": ["HSE06 single point with band energies (16 atoms, 3×3×3 k-mesh, bands at 5 k-points, spin-polarised): 80 s on 16 vCPUs (Intel Xeon)."]}}